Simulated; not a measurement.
{"formula": "BaNbSbO6", "space_group": "P-31c", "property": "point defect", "of": {"defect": "Nb on Sb's site"}, "method": {"name": "r²SCAN supercell at one k-point, searched from several starting structures in PBEsol, relaxed in VASP, given its energies by single points in our DFT code, corrected for its size, and set against HSE06's band edges", "program": "VASP 6.6.1 for the supercells' structures, with our DFT code for their energies, our DFT code for the band edges and the permittivity, and pydefect 0.10.1 for the correction", "known_error": "This sort of defect wasn't checked systematically, but donors' levels deeper than 0.1 eV were 0.4 eV from measured ones on average, and anion vacancies' 0.6 eV; formation energies were 0.5 eV off for Schottky and Frenkel pairs, nearly all in halides, and a like calculation of neutral oxygen vacancies was 0.8 eV off. All those tests but the oxygen vacancies' had VASP's energies for the supercells, and not our DFT code's. The cells weren't relaxed again in our DFT code, which would usually change the energies only slightly."}, "notes": ["Charges from +2 to −2 were calculated, in a supercell of 72 atoms whose images lie 10.7 Å apart. There, at one mean-value k-point, away from Γ, VASP relaxed 15 defect structures with PBEsol, and then, with r²SCAN, the best at each charge that the defect held. A relaxation stops, often at its first step in the second functional, once it is predicted to gain under 4 meV more in the first or 8 meV in the second, and that gain is counted. One that runs out of steps may have up to 50 meV left. The size correction (after Kumagai and Oba) uses a static permittivity of 12.2 to 15.5 by axis.", "Where Nb has a partly filled d or f shell, its levels are less sure, since r²SCAN misplaces such a shell.", "O₂ is taken as no richer than at 1000 K and 1 bar, and all else is at 0 K.", "An electron that might trap itself beside it wasn't sought. This Nb has no valence electron left to give once the defect's charge is 0, so at +2 the further holes are on the host's atoms. Only the nearest neighbours are listed, so longer bonds may be left out. In such a compound of Nb, HSE06's gap may be too wide as well as too narrow, and the levels' depths err with it. The edges' error also passes into the formation energies of charged states, and of those with a shallow or localised carrier.", "The remaining notes are on the crystal's structure and ground state.", "In a wide-gap oxide of Ti, V, Nb, Ta, Mo or W, the gap in r²SCAN is typically 0 to 15% below the measured edge of absorption, by our tests."], "caution": "Some of these results are doubtful; see the notes after them.", "structure": {"cell": {"a": 5.368, "c": 11.401}, "sites": [["Ba", "2b", 0, 0, 0], ["Nb", "2c", "1/3", "2/3", 0.25], ["Sb", "2d", "2/3", "1/3", 0.25], ["O", "12i", 0.0012, 0.393, 0.6523]], "relaxed_in": "r²SCAN", "starting_structure": "a calculated one from the Alexandria database"}, "values": {"host_band_gap_eV": 4.21, "stable_charges": null, "transition_levels": null, "formation_energy_with_fermi_level_at_valence_band_top_eV": {"0": -0.4}, "formation_energy_with_fermi_level_in_mid_gap_eV": -0.4, "growth_for_these_energies": {"favours_the_defect": "most", "chemical_potentials_from_elements_at_0_K_eV": {"Nb": -7.36, "Sb": -2.65}, "in_equilibrium_with": ["the phases into which the crystal would decompose, in its place", "solid BaNb₂O₆ from the Materials Project", "solid BaSb₂O₆ from the Materials Project"]}}, "ground_state": {"method": "r²SCAN", "program": "our DFT code", "energy_above_hull_meV_per_atom": 47, "magnetic_order": "none"}, "notes_on_the_results": {"notes": ["Its formation energy is below zero at every Fermi level, so either the crystal takes up this defect in bulk, or a competing phase that would limit it isn't listed.", "Aligned by the mean electrostatic potential, HSE06's valence-band top lies 0.77 eV below r²SCAN's, and its conduction-band bottom 0.35 eV above r²SCAN's, whose gap is 3.08 eV with the supercell's settings. These values leave out spin–orbit coupling, which hardly changes the ground state's gap. Unless it is said below, a deep level stays put while those edges move, so its depth changes by that edge's shift.", "The formation energies and levels are from single points in our DFT code with r²SCAN, at the same k-point, on the structures that VASP relaxed: the perfect cell's and the defect's at charges of +2 and 0, and also as the trapped hole distorts it. The elements' energies are our DFT code's too, as the chemical potentials are. The structures, the spins, the orbitals that decide which states count and the relaxation that follows a capture are VASP's. So are r²SCAN's own gap and band edges above, and the energy by which the perfect crystal traps a carrier, which therefore compares only roughly with the energies here.", "The charges' crossing (+2/0) lies 0.43 eV above the valence-band top.", "At a charge of 0, it has 6 O at 2.01 Å, where Sb had 6 O at 1.99 Å. At a charge of +2, it has 6 O at 1.89 to 2.08 Å, where Sb had 6 O at 1.99 Å, and lies 0.3 Å off the site, and two O have formed a bond of 1.56 Å. At a charge of +1 the defect has the localised hole. It is shared by two O, which close from 2.54 to 2.22 Å and hold 42% of its orbital each.", "These energies put the crystal 47 meV per atom above its competing phases of other formulas, so it is taken as level with them, which narrows the chemical potentials' range or fixes them.", "The following capture's numbers are only for information, and aren't settled, since the energy of one of its two charges isn't. At a charge of +1 the defect can capture an electron from the conduction-band bottom, which frees 3.43 eV. The atoms then move, by 4.4 amu^½ Å in mass-weighted distance, and give 1.61 eV to phonons, so the emission peaks at 1.83 eV. Of that relaxation, 0.40 eV is the correction for the cell's size, mostly for the ions' polarisation beyond it. The motion and its forces are only those within the cell. By the forces that set off that motion, the phonons' mean energy is 55 meV, and so the Huang–Rhys factor is 29. That makes the band 0.70 eV wide at half its height in the cold, and 0.79 eV at 300 K. The two states' parabolas cross 0.52 eV up, which is the classical barrier to capture without light. Any error in HSE06's gap passes into these energies.", "A hole traps itself beside it by 0.68 eV, and in the perfect crystal by 0.80 eV, both by VASP, so the defect hardly binds it, and the energy and levels at a charge of +1 aren't counted. Whether a charge more positive than 0 is stable isn't known, since that turns on an energy that this method can't give.", "These numbers aren't settled, and are only for information. With the Fermi level at the valence-band top, the formation energy came out at −1.26 eV at a charge of +2 and −1.17 eV at +1. A localised carrier's energy is from an orbital of the distorted cell without it, and moves with its band edge from r²SCAN to HSE06. Counted from the valence-band top, the runs put the level (+2/+1) at 0.09 eV and the level (+1/0) at 0.77 eV.", "With two or more holes, this defect may have a lower structure than the search found, since the atoms around it can then bond or move in more ways than were tried. So the values that this is likeliest to change aren't given, and the others are for the structures that were found."]}, "run_times": {"this_property": ["Our DFT code, r²SCAN single point (18 atoms, 48 k-points): 11 s on 4 vCPUs (AMD EPYC).", "Our DFT code, HSE06 single point (18 atoms, 32 k-points): 29 s on 16 vCPUs (AMD EPYC).", "Our DFT code, r²SCAN single point with band energies (18 atoms, 75 k-points, bands at 4 k-points): 9 s on 4 vCPUs (AMD EPYC).", "Our DFT code, r²SCAN DFPT Γ-point phonons, permittivity and Born charges with their ground state (18 atoms, 48 k-points, further k-points of its own for the field's response): 33 s on 16 vCPUs (AMD EPYC).", "pydefect, finite-size charge corrections, 17 runs: 2 to 5 s each on 4 vCPUs, summing to 43 s.", "Our DFT code, r²SCAN single point, 4 runs (72 atoms, 1 k-point): from 22 s to 46 s on 4 vCPUs (Intel Xeon), summing to 2.3 min.", "Our DFT code, r²SCAN single point with band energies (18 atoms, 75 k-points, bands at 14 k-points): 11 s on 4 vCPUs (Intel Xeon).", "Its runs, timed or not, include those on the perfect crystal, and any on an element, but not those behind its hull of competing phases."]}}